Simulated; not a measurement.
{"formula": "Pb(IO3)2", "space_group": "Pbcn", "property": "relaxed structure and formation energy", "method": {"name": "r²SCAN+rVV10", "program": "dft", "known_error": "On crystals of molecules or chains in our tests, it missed measured formation enthalpies by 0.07 eV per atom and volumes by 3% on average. Its competing phases and elements may have used any of our builds. Put on one zero, their energies agreed within 0.13 meV per atom in nine of ten, but about one magnetic run in fifty ended in another state."}, "notes": ["A learned potential took the relaxation's first steps, and DFT finished it. No distortion of lower symmetry was looked for, except any that an order of spins or orbitals brings, so the crystal may be unstable against one.", "The values with spin–orbit coupling rest on a further run, with no atom moved. All the others leave it out. In our tests on four compounds of Pb, formation energies lay 0.12 eV per atom below measured enthalpies on average without the coupling, and 0.03 below with it.", "The hull is built from a list of measured and predicted phases of these elements, in the same method. Most of those were relaxed by a learned potential and then loosely by DFT, which in a few left the potential's cell as it was.", "Without spin–orbit coupling, which lowers free atoms of Tl, Pb, Bi and Po, the cohesive energy is too high.", "A label such as O1 counts that element's sites, in the structure's order.", "The formation energy is relative to fcc Pb, solid I₂ and O₂ molecules.", "The gap in r²SCAN+rVV10 is typically 20 to 30% too narrow, by our tests.", "With spin–orbit coupling a gap in r²SCAN+rVV10 is usually too narrow, so it needn't be nearer the real one than the gap without."], "caution": "Some of these results are doubtful; see the notes after them.", "values": {"formation_energy_eV_per_atom": -0.668, "energy_above_hull_meV_per_atom": 0, "cohesive_energy_eV_per_atom": 3.23, "band_gap_eV": 2.98, "gap_is_direct": false, "least_direct_gap_eV": 3.15, "density_g_per_cm3": 6.68, "volume_Å3_per_atom": 15.39, "magnetic_order": "none", "formation_energy_with_spin_orbit_eV_per_atom": -0.615, "band_gap_with_spin_orbit_eV": 2.87, "least_direct_gap_with_spin_orbit_eV": 3.04, "dimensions_of_bonding": 1, "is_polar": false, "nearest_neighbours_Å": {"I–O": 1.82, "Pb–O": 2.41}, "neighbours": {"Pb": "8 O at 2.41 to 2.90 Å", "I": "3 O (1 at 1.82, 1 at 1.83 and 1 at 1.84 Å) [IO₃ trigonal pyramid]", "O1": "1 I at 1.84 Å and 2 Pb at 2.41 and 2.55 Å", "O2": "1 I at 1.83 Å and 2 Pb at 2.83 and 2.90 Å", "O3": "1 I at 1.82 Å"}, "lowest_mixture_of_other_formulas": [{"formula": "Pb2I2O7", "space_group": "P2_1", "share_of_atoms": 0.611, "formation_energy_eV_per_atom": -0.734, "structure_is_from": "Alexandria"}, {"formula": "I2O5", "space_group": "P2_1/c", "share_of_atoms": 0.389, "formation_energy_eV_per_atom": -0.289, "structure_is_from": "the Materials Project"}], "energy_above_that_mixture_meV_per_atom": -107}, "measured": ["Measured: density 6.5 g/cm³ (orthorhombic, 298 K).", "Measured on Pb(IO3)2 (phase not stated): formation enthalpy -118.4 kcal/mol (298 K).", "Measured on Pb(IO3)2 (phase not stated): formation enthalpy -118.4 kcal/mol, or -0.5705 eV/atom (298 K)."], "structure": {"cell": {"a": 16.692, "b": 5.52, "c": 6.013}, "sites": [["Pb", "4c", 0, 0.2464, 0.25], ["I", "8d", 0.1625, 0.2445, 0.7028], ["O", "8d", 0.0695, 0.1024, 0.6037], ["O", "8d", 0.113, 0.4057, 0.9312], ["O", "8d", 0.2087, 0.0059, 0.3538]], "relaxed_in": "r²SCAN+rVV10", "before_relaxation": {"source": "a calculated one from the Materials Project", "space_group": "Pbcn", "cell": {"a": 16.767, "b": 5.559, "c": 6.067}, "sites": [["Pb", "4c", 0, 0.2429, 0.25], ["I", "8d", 0.1622, 0.2445, 0.7013], ["O", "8d", 0.07, 0.1022, 0.6029], ["O", "8d", 0.1129, 0.4071, 0.9249], ["O", "8d", 0.2082, 0.0024, 0.3514]]}}, "notes_on_the_results": {"notes": ["Through its 8 O, Pb shares edges with 4 Pb, and corners with 8 I. Through its 3 O, I shares corners with 4 Pb.", "The strongest bonds, judged by their lengths, form chains, and the shortest contact between those is I–O at 2.66 Å.", "Another structure of this formula, one from the Materials Project in space group P-1, lies 8 meV per atom above the crystal.", "The relaxed crystal is itself among the listed phases, one from the Materials Project, and the Materials Project or the COD lists a sample in its space group.", "No moments survive from a start with parallel spins.", "The band gap is indirect, from a point near k = (0, 0.46, 0) to Γ. The least direct gap lies at Γ. Here k is in the reciprocal axes of the conventional cell.", "Its band edges weren't searched for again with spin–orbit coupling, so its gap with that may be too wide."]}, "run_times": {"relaxation_and_ground_state": ["The learned potential PET-MAD, first guess at the structure, which DFT may not use (36 atoms): 13 s on 4 vCPUs (AMD EPYC).", "r²SCAN+rVV10 single point (36 atoms, 18 k-points, spin-polarised): 15 s on 16 vCPUs (AMD EPYC).", "r²SCAN+rVV10 single point (36 atoms, 12 k-points): 18 s on 4 vCPUs (AMD EPYC).", "r²SCAN+rVV10 relaxation, 2 runs (36 atoms): 19 s (72 k-points, 2 steps) and 23 s (18 k-points, 9 steps) on 16 vCPUs (AMD EPYC).", "r²SCAN+rVV10 single point with band energies, 3 runs (36 atoms, 18 k-points): from 9 s (bands at 7 k-points) to 25 s (bands at 48 k-points) on 16 vCPUs (AMD EPYC), summing to 52 s.", "r²SCAN+rVV10+SOC single point with band energies (36 atoms, 12 k-points, bands at 15 k-points): 32 s on 16 vCPUs (AMD EPYC).", "Together these used 40 vCPU-minutes."]}}